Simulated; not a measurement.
{"formula": "SrYAgS3", "space_group": "Pnma", "property": "point defect", "of": {"defect": "Y vacancy"}, "method": {"name": "r²SCAN supercell at one k-point, searched from several starting structures in PBEsol, corrected for its size, and set against HSE06's band edges", "program": "VASP 6.6.1, with our DFT code for the band edges and the permittivity, and pydefect 0.10.1 for the correction"}, "notes": ["Only the nearest neighbours are listed, so longer bonds may be left out.", "The remaining notes are on the crystal's structure and ground state.", "r²SCAN puts Cu's and Ag's filled d levels too high, so such a compound's gap is typically 0.6 to 1.1 eV too narrow, and can close."], "caution": "Some of these results are doubtful; see the notes after them.", "values": {"stable_charges": null, "transition_levels": null, "formation_energy_with_fermi_level_at_valence_band_top_eV": null, "formation_energy_with_fermi_level_in_mid_gap_eV": null}, "structure": {"cell": {"a": 13.391, "b": 4.031, "c": 10.454}, "sites": [["Ag", "4c", 0.0021, 0.25, 0.092], ["Sr", "4c", 0.2684, 0.25, 0.5406], ["Y", "4c", 0.4843, 0.25, 0.8312], ["S", "4c", 0.1162, 0.25, 0.8743], ["S", "4c", 0.1434, 0.25, 0.2517], ["S", "4c", 0.3967, 0.25, 0.0663]], "relaxed_in": "r²SCAN", "starting_structure": "a calculated one from the Open Quantum Materials Database"}, "ground_state": {"method": "r²SCAN", "program": "our DFT code", "energy_above_hull_meV_per_atom": 25, "magnetic_order": "none"}, "notes_on_the_results": {"notes": ["Charges from +1 to −3 were calculated, in a supercell of 72 atoms whose images lie 10.5 Å apart. There, at one mean-value k-point, away from Γ, VASP relaxed 31 defect structures with PBEsol, and then, with r²SCAN, the best at each charge that the defect held. A relaxation stops, often at its first step in the second functional, once it is predicted to gain under 4 meV more in the first or 8 meV in the second, and that gain is counted. One that runs out of steps may have up to 50 meV left. The size correction (after Kumagai and Oba) uses a static permittivity taken as 12.6 to 18.6 by axis. In our DFT code's perturbation theory with r²SCAN a polar vibration is too near zero in frequency to fix the permittivity, and that vibration is taken as real and very soft.", "The band edges are HSE06's, by our DFT code, 2.4 eV apart. Aligned by the mean electrostatic potential, HSE06's valence-band top lies 0.43 eV below r²SCAN's, and its conduction-band bottom 0.13 eV above r²SCAN's, whose gap is 1.82 eV with the supercell's settings. Unless it is said below, a deep level stays put while those edges move, so its depth changes by that edge's shift.", "The defect's levels aren't settled, since at a charge of −1 the whole cell rearranged. Started from the same rearrangement, the perfect supercell gains nothing that matters in PBEsol, so the rearrangement is the defect's own, and reaches too far for this cell.", "The study goes on without counting those runs of the defect, so none of the numbers below is settled. As the Fermi level rises through the gap, the defect's charge goes from +1 to −1, then −3. (+1/−1) lies 0.20 eV above the valence-band top and 2.19 eV below the conduction-band bottom. It takes more than one electron at once (negative U), and there the charge 0 lies 0.19 eV higher. (−1/−3) isn't settled: at a charge of −2, the search for a trapped hole found only one that has at most a quarter of its orbital on any one atom, and whose depth this method can't give. The charge of −1 may not be stable at all, since the state at a charge of −2 may lie lower. But one of the defect's orbitals is on the border between those that move with their band edge and those that don't, which leaves its acceptor level unsettled.", "At a charge of −3, one Ag atom nearby moves 1.4 Å towards the site, and then has 2 S at 2.43 Å and 2 Ag at 2.85 to 2.93 Å, while one other Ag atom moves 1.3 Å towards the site. At a charge of −1, one Ag atom nearby moves 1.6 Å towards the site, and then has 3 S at 2.38 to 2.83 Å and 1 Ag at 2.87 Å, while one other Ag atom moves 1.4 Å towards the site. At a charge of +1, one S atom nearby moves 2.2 Å, into the empty site, and then has 2 S at 2.09 Å.", "Formation energy, not settled: 0.42 eV with the Fermi level in mid-gap (2.16 eV at the valence-band top and −3.15 eV at the conduction-band bottom), under the conditions of growth that favour the defect most, with a chemical potential, counted from the element at 0 K, of −6.11 eV for Y, in equilibrium with solid SrS from the Materials Project, solid SrY₂S₄ from the Materials Project, solid Sr₂YAg₅S₆ (structure by analogy) and solid AgS₂ (structure by analogy). Under the conditions that favour it least, it costs 0.55 eV more. Where the energy is below zero, the defect would form until it had moved the Fermi level. These energies put the crystal 25 meV per atom above its competing phases of other formulas, which is within the functional's error, so it is taken as level with them, which narrows the chemical potentials' range or fixes them.", "At a charge of +1 the defect can capture an electron from the conduction-band bottom, which frees 2.00 eV. Its luminescence isn't settled, since its levels aren't, so these numbers are only for information. The atoms then move, by 17.6 amu^½ Å in mass-weighted distance, and give 1.82 eV to phonons, so the emission peaks at 0.18 eV. Of that relaxation, 0.17 eV is the correction for the cell's size, mostly for the ions' polarisation beyond it. The motion and its forces are only those within the cell. By the forces that set off that motion, the phonons' mean energy is 16 meV, and so the Huang–Rhys factor is 117. That makes the band 0.40 eV wide at half its height in the cold, and 0.73 eV at 300 K. The two states' parabolas cross 0.00 eV up, which is the classical barrier to capture without light. Any error in HSE06's gap passes into these energies. This capture is at the level (+1/0), 0.38 eV above the valence-band top and 2.00 eV below the conduction-band bottom. That isn't among the levels above, since the state at a charge of 0 misses being stable by 0.19 eV where it comes nearest. In that state, with one unpaired electron and 69% of the atoms' spin on two Ag and five S, one Ag atom nearby moves 2.2 Å towards the site, and then has 3 S at 2.38 to 2.54 Å and 1 Ag at 2.82 Å, and two S have formed a bond of 2.11 Å.", "At a charge of +1 and −1 at least one starting structure didn't settle, or rearranged the whole cell, and is left out. At a charge of −1 or above, the vacancy's holes can bond the anions around it in many ways. So further starting structures brought those anions together, or moved one towards the empty site. The most promising new structures, if any, were also relaxed in r²SCAN, and count where it finds them clearly lower. A still lower one isn't ruled out. (+1/−1) lies inside r²SCAN's own valence band, and is in the gap only if it really stays put while that edge moves to HSE06's.", "These further numbers aren't settled. A state at a charge of −2 isn't counted, since a carrier might trap itself more deeply. Another state at a charge of −1 isn't counted, since the whole cell rearranged. If they are counted, then by r²SCAN's own states, at +1, 0, −1, −2 and −3, (−1/−2) lies 0.57 eV above the valence-band top, (−2/−3) lies 0.88 eV above the valence-band top and the uncounted state at a charge of −1 misses being stable by 0.34 eV. At a charge of −2 the search for a trapped hole found one that is bound by 0.86 eV, but only 14% of it lies on its leading atom. The distortion that traps the hole costs 0.32 eV, so that its light would peak at 1.20 eV.", "The remaining notes are on the crystal's structure and ground state.", "Another structure of this formula, one from OQMD in space group C2/m, lies 21 meV per atom below the crystal."], "on_the_method": {"known_error": "This sort of defect wasn't checked systematically, but donors' levels deeper than 0.1 eV were 0.4 eV from measured ones on average, and anion vacancies' 0.6 eV; formation energies were 0.5 eV off for Schottky and Frenkel pairs, nearly all in halides, and a like calculation of neutral oxygen vacancies was 0.8 eV off."}}, "run_times": {"this_property": ["Our DFT code, r²SCAN single point (24 atoms, 20 k-points): 25 s on 4 vCPUs (Intel Xeon).", "Our DFT code, HSE06 single point (24 atoms, 24 k-points): 2.7 min on 32 vCPUs (Intel Xeon).", "Our DFT code, r²SCAN single point with band energies (24 atoms, 63 k-points, bands at 4 k-points): 19 s on 16 vCPUs (Intel Xeon).", "Our DFT code, r²SCAN DFPT Γ-point phonons, permittivity and Born charges with their ground state (24 atoms, 32 k-points, further k-points of its own for the field's response): 3.9 min on 16 vCPUs (Intel Xeon).", "Our DFT code, r²SCAN DFPT Γ-point phonons with their ground state (24 atoms, 108 k-points): 1.7 min on 16 vCPUs (AMD EPYC).", "pydefect, finite-size charge corrections, 45 runs: 2 to 8 s each on 4 vCPUs, summing to 2.1 min.", "Its runs, timed or not, include those on the perfect crystal, and any on an element, but not those behind its hull of competing phases."]}}